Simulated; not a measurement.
{"formula": "LiBa2CuP2", "space_group": "P-6m2", "property": "relaxed structure and formation energy", "method": {"name": "r²SCAN", "program": "dft", "known_error": "On compounds other than oxides and halides in our tests, it missed measured formation enthalpies by 0.06 eV per atom and volumes by 1.6% on average. Its competing phases and elements may have used any of our builds. Put on one zero, their energies agreed within 0.13 meV per atom in nine of ten, but about one magnetic run in fifty ended in another state."}, "notes": ["A learned potential took the relaxation's first steps, and DFT finished it. No distortion of lower symmetry was looked for, except any that an order of spins or orbitals brings, so the crystal may be unstable against one.", "The hull is built from a list of measured and predicted phases of these elements, in the same method. Most of those were relaxed by a learned potential and then loosely by DFT, which in a few left the potential's cell as it was.", "In our tests the cohesive energies of 22 transition metals missed by 0.4 eV per atom on average, and a compound carries its elements' errors in proportion.", "A label such as P1 counts that element's sites, in the structure's order.", "The formation energy is relative to bcc Li, bcc Ba, fcc Cu and black P (measured enthalpies usually start from red P or else from white P, which lies higher).", "Our list of phases has no other structure of this formula, so none was compared."], "caution": "Some of these results are doubtful; see the notes after them.", "values": {"formation_energy_eV_per_atom": -0.975, "energy_above_hull_meV_per_atom": 22, "cohesive_energy_eV_per_atom": 3.69, "band_gap_eV": 0.56, "gap_is_direct": false, "least_direct_gap_eV": 0.86, "density_g_per_cm3": 4.63, "volume_Å3_per_atom": 24.36, "magnetic_order": "none", "dimensions_of_bonding": 3, "is_polar": false, "nearest_neighbours_Å": {"Cu–P": 2.5, "Li–P": 2.5, "Ba–Cu": 3.36}, "neighbours": {"Li": "3 P at 2.50 Å and 6 Ba at 3.36 Å [LiP₃ trigonal plane]", "Ba": "3 Cu at 3.36 Å, 6 P at 3.36 Å and 3 Li at 3.36 Å [BaP₆ octahedron, angles 80 to 100°]", "Cu": "3 P at 2.50 Å and 6 Ba at 3.36 Å [CuP₃ trigonal plane]", "P1": "3 Cu at 2.50 Å and 6 Ba at 3.36 Å [PCu₃Ba₆ tricapped trigonal prism]", "P2": "3 Li at 2.50 Å and 6 Ba at 3.36 Å [PLi₃Ba₆ tricapped trigonal prism]"}, "lowest_mixture_of_other_formulas": [{"formula": "BaCuP", "space_group": "P6_3/mmc", "share_of_atoms": 0.5, "formation_energy_eV_per_atom": -0.886, "structure_is_from": "the Materials Project"}, {"formula": "LiBaP", "space_group": "P6_3/mmc", "share_of_atoms": 0.5, "formation_energy_eV_per_atom": -1.107, "structure_is_from": "the Materials Project"}], "energy_above_that_mixture_meV_per_atom": 22}, "structure": {"cell": {"a": 4.338, "c": 8.966}, "sites": [["Li", "1a", 0, 0, 0], ["Ba", "2h", "1/3", "2/3", 0.2504], ["Cu", "1f", "2/3", "1/3", 0.5], ["P", "1b", 0, 0, 0.5], ["P", "1e", "2/3", "1/3", 0]], "relaxed_in": "r²SCAN", "before_relaxation": {"source": "a calculated one from the Open Quantum Materials Database", "space_group": "P-6m2", "cell": {"a": 4.364, "c": 8.936}, "sites": [["Li", "1a", 0, 0, 0], ["Ba", "2h", "1/3", "2/3", 0.2501], ["Cu", "1f", "2/3", "1/3", 0.5], ["P", "1b", 0, 0, 0.5], ["P", "1e", "2/3", "1/3", 0]]}}, "notes_on_the_results": {"notes": ["With a gap as narrow as this crystal's, r²SCAN can put the wrong valley lowest, as it does in Ge.", "Through its 3 P, Li shares edges with 6 Ba, and corners with 6 Li (Li–P–Li 120°) and 6 Ba. Through its 6 P, Ba shares faces with 2 Ba, edges with 3 Li, 6 Ba and 3 Cu, and corners with 3 Li, 12 Ba (Ba–P–Ba 136°) and 3 Cu. Through its 3 P, Cu shares edges with 6 Ba, and corners with 6 Ba and 6 Cu (Cu–P–Cu 120°).", "No moments survive from a start with parallel spins.", "The band gap is indirect, from Γ to M. The least direct gap lies at Γ.", "At its size, the gap in r²SCAN is typically 20 to 40% too narrow, by our tests, and can be under half the real one."]}, "run_times": {"relaxation_and_ground_state": ["The learned potential PET-MAD, first guess at the structure, which DFT may not use (6 atoms): 11 s on 4 vCPUs (AMD EPYC).", "r²SCAN single point, 3 runs (6 atoms): from 8 s (81 k-points, spin-polarised) to 14 s (600 k-points) on 4 vCPUs (Intel Xeon), summing to 30 s.", "r²SCAN relaxation (6 atoms, 196 k-points, 5 steps): 11 s on 4 vCPUs (Intel Xeon).", "r²SCAN single point with band energies, 2 runs (6 atoms, 196 k-points): 10 s (bands at 8 k-points) and 14 s (bands at 77 k-points) on 4 vCPUs.", "Together these used 5.1 vCPU-minutes."]}}